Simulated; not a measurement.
{"formula": "C9H11N3O2S", "space_group": "Cc", "property": "relaxed structure and formation energy", "method": {"name": "r²SCAN+rVV10", "program": "dft", "known_error": "On molecular and organic crystals with hydrogen in our tests, none with a Hubbard U, it put 14 formation energies 0.1 eV per atom below their measured enthalpies, and made volumes 5% too small, on average. Its competing phases and elements may have used any of our builds. Put on one zero, their energies agreed within 0.13 meV per atom in nine of ten, but about one magnetic run in fifty ended in another state."}, "notes": ["The hull is built from a list of measured and predicted phases of these elements, in the same method. Most of those were relaxed by a learned potential and then loosely by DFT, which in a few left the potential's cell as it was.", "The formation energy leaves out zero-point energy, which matters with so much hydrogen, and in our tests those of compounds rich in N–H bonds lay 0.06 to 0.19 eV per atom below their measured enthalpies.", "The cohesive energy is relative to free atoms, and not to free molecules.", "An organic compound can lie far above the hull and still keep, since its bonds change only over high barriers.", "The groups are judged by their atoms' distances, and leave out bonds to metals.", "A label such as C1 counts that element's sites, in the structure's order.", "The formation energy is relative to graphite, H₂ molecules, O₂ molecules, N₂ molecules and orthorhombic S₈.", "Our list of phases has no other structure of this formula, so none was compared.", "In a crystal of molecules, the gap in r²SCAN+rVV10 was typically 35 to 45% narrower than by G₀W₀ in our tests."], "structure": {"cell": {"a": 17.499, "b": 4.653, "c": 12.188, "beta": 106.96}, "sites": [["C", "4a", 0, 0.0094, 0], ["C", "4a", 0.0726, 0.2858, 0.3969], ["C", "4a", 0.2079, 0.4134, 0.246], ["C", "4a", 0.2365, 0.3608, 0.1521], ["C", "4a", 0.2439, 0.38, 0.8248], ["C", "4a", 0.3003, 0.4821, 0.637], ["C", "4a", 0.3091, 0.2187, 0.8132], ["C", "4a", 0.3355, 0.2709, 0.716], ["C", "4a", 0.348, 0.02, 0.9016], ["H", "4a", 0.056, 0.3641, 0.3089], ["H", "4a", 0.0701, 0.4597, 0.4555], ["H", "4a", 0.1339, 0.2042, 0.4199], ["H", "4a", 0.1575, 0.2898, 0.2539], ["H", "4a", 0.1611, 0.056, 0.0976], ["H", "4a", 0.2217, 0.3367, 0.8976], ["H", "4a", 0.3226, 0.4773, 0.0644], ["H", "4a", 0.3268, -0.0122, 0.4775], ["H", "4a", 0.4151, -0.0204, 0.7617], ["H", "4a", 0.435, 0.2236, 0.5697], ["H", "4a", 0.4876, 0.4601, 0.3298], ["O", "4a", 0.2031, 0.1576, 0.0738], ["O", "4a", 0.396, 0.1164, 0.6974], ["N", "4a", 0.0166, 0.0624, 0.4036], ["N", "4a", 0.4077, 0.139, 0.3961], ["N", "4a", 0.4432, 0.2904, 0.4941], ["S", "4a", 0.047, 0.1398, 0.6293]], "relaxed_in": "r²SCAN+rVV10", "before_relaxation": {"source": "a measured one from the Crystallography Open Database", "space_group": "Cc", "cell": {"a": 18.005, "b": 4.644, "c": 12.284, "beta": 106.69}, "sites": [["C", "4a", 0, 0.0113, 0], ["C", "4a", 0.0716, 0.2743, 0.3962], ["C", "4a", 0.2091, 0.4326, 0.2479], ["C", "4a", 0.236, 0.3768, 0.154], ["C", "4a", 0.2462, 0.3645, 0.8262], ["C", "4a", 0.299, 0.4725, 0.6388], ["C", "4a", 0.3102, 0.2114, 0.8138], ["C", "4a", 0.335, 0.266, 0.7166], ["C", "4a", 0.3503, 0.0131, 0.9029], ["H", "4a", 0.0592, 0.346, 0.318], ["H", "4a", 0.0698, 0.434, 0.4475], ["H", "4a", 0.1237, 0.1899, 0.4179], ["H", "4a", 0.1656, 0.3312, 0.2575], ["H", "4a", 0.1675, 0.091, 0.0959], ["H", "4a", 0.2279, 0.3274, 0.8901], ["H", "4a", 0.3171, 0.4883, 0.0749], ["H", "4a", 0.3329, 0.002, 0.4689], ["H", "4a", 0.4141, 0.017, 0.7539], ["H", "4a", 0.4374, 0.218, 0.5576], ["H", "4a", 0.4919, 0.476, 0.3381], ["O", "4a", 0.2018, 0.1758, 0.075], ["O", "4a", 0.3954, 0.1181, 0.6965], ["N", "4a", 0.0155, 0.0567, 0.4038], ["N", "4a", 0.4078, 0.1424, 0.397], ["N", "4a", 0.4427, 0.2962, 0.4957], ["S", "4a", 0.0471, 0.136, 0.6279]]}}, "values": {"formation_energy_eV_per_atom": -0.187, "energy_above_hull_meV_per_atom": 220, "cohesive_energy_eV_per_atom": 4.73, "band_gap_eV": 2.61, "gap_is_direct": true, "least_direct_gap_eV": 2.61, "density_g_per_cm3": 1.58, "volume_Å3_per_atom": 9.13, "magnetic_order": "none", "covalent_groups_of_non_metals_per_formula_unit": {"C9H11N3O2S": 1}, "dimensions_of_bonding": 0, "is_polar": true, "nearest_neighbours_Å": {"H–O": 0.99, "H–N": 1.01, "C–H": 1.08, "C–N": 1.3, "C–O": 1.35, "C–C": 1.37, "C–S": 1.7}, "neighbours": {"C1": "2 N at 1.33 and 1.35 Å (118° apart) and 1 S at 1.70 Å", "C2": "3 H at 1.09 Å and 1 N at 1.45 Å", "C3, C5 and C6": "1 H at 1.08 to 1.09 Å and 2 C at 1.37 to 1.41 Å (C–C–C 119 to 121°)", "C4 and C8": "1 O at 1.35 Å and 2 C at 1.39 to 1.41 Å", "C7": "3 C (2 at 1.41 and 1 at 1.43 Å)", "C9": "1 H at 1.09 Å, 1 N at 1.30 Å and 1 C at 1.43 Å (N–C–C 123°)", "H1, H2, H3, H4, H6, H7 and H8": "1 C at 1.08 to 1.09 Å", "H5": "1 O at 0.99 Å, facing 1 S at 2.33 Å (O–H···S 170°)", "H9": "1 O at 0.99 Å, facing 1 N at 1.77 Å (O–H···N 147°)", "H10": "1 N at 1.02 Å, facing 1 O at 1.94 Å (N–H···O 168°)", "H11": "1 N at 1.01 Å, facing 1 S at 2.96 Å (N–H···S 127°), with 1 N to the side at 2.35 Å (N–H···N 101°)", "O1 and O2": "1 H at 0.99 Å and 1 C at 1.35 Å", "N1": "1 H at 1.01 Å and 2 C at 1.33 and 1.45 Å (C–N–C 124°)", "N2": "1 C at 1.30 Å and 1 N at 1.37 Å (C–N–N 115°)", "N3": "1 H at 1.02 Å, 1 C at 1.35 Å and 1 N at 1.37 Å (C–N–N 123°)", "S": "1 C at 1.70 Å"}, "lowest_mixture_of_other_formulas": [{"formula": "C", "share_of_atoms": 0.327}, {"formula": "(NH4)2S", "space_group": "Fm-3m", "share_of_atoms": 0.317, "formation_energy_eV_per_atom": -0.377, "structure_is_from": "OQMD"}, {"formula": "NH4CH2O2N", "space_group": "Ibam", "share_of_atoms": 0.211, "formation_energy_eV_per_atom": -0.731, "structure_is_from": "the Materials Project"}, {"formula": "(NH4)2SO4", "space_group": "Pna2_1", "share_of_atoms": 0.144, "formation_energy_eV_per_atom": -0.92, "structure_is_from": "the Materials Project"}], "energy_above_that_mixture_meV_per_atom": 220}, "measured": ["Measured at 100 K: a = 18.005 Å, b = 4.644 Å, c = 12.284 Å and β = 106.69° (Tan et al., Acta Crystallographica E, 2008; COD 2220017). The relaxed volume is 3.5% smaller. In the measured cell, the relaxed fractional coordinates put every atom but H within 0.10 Å of its measured place, and every H within 0.24 Å. A measured place of H is often rough, above all where it was found with X-rays, which hardly see H and put it too near the atom that it is bonded to."], "notes_on_the_results": {"notes": ["DFT reaches this structure both by itself and after a learned potential has taken the relaxation's first steps. No distortion of lower symmetry was looked for, except any that an order of spins or orbitals brings, so the crystal may be unstable against one.", "The strongest bonds, judged by their lengths, form separate C₉H₁₁O₂N₃S groups, and the shortest contact between those is H–O at 1.94 Å. Between atoms other than H it is O–N at 2.94 Å.", "No moments survive from a start with parallel spins.", "The band gap is direct, at a point near k = (0.03, 0.49, 0). Here k is in the reciprocal axes of the conventional cell."]}, "run_times": {"relaxation_and_ground_state": ["The learned potential PET-MAD, first guess at the structure, which DFT may not use (52 atoms): 64 s on 4 vCPUs (AMD EPYC).", "r²SCAN+rVV10 single point, 2 runs (52 atoms, 25 k-points, spin-polarised): 17 s each on 16 vCPUs.", "r²SCAN+rVV10 relaxation, 4 runs (52 atoms): from 24 s (25 k-points, 10 steps) to 38 s (25 k-points, 6 steps) on 16 vCPUs, summing to 2.1 min.", "r²SCAN+rVV10 single point with band energies, 3 runs (52 atoms, 25 k-points): from 15 s (bands at 17 k-points) to 22 s (bands at 63 k-points) on 16 vCPUs (AMD EPYC), summing to 53 s.", "Together these used 62 vCPU-minutes."]}}